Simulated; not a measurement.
{"material": "AlN with Yb on 4.17% of the cation sites, stress-free", "series": ["AlN with 2 X on cation sites, in a cell of 48 formula units, stress-free: the element X changes", "AlN with n Yb on cation sites, in a cell of 48 formula units, stress-free: the number n changes"], "method": "Plane-wave PAW DFT in our DFT code, with static nuclei, in a neutral periodic cell of 48 formula units, Al46Yb2N48. Structures were searched with the learned potential PET-MAD, which also proposed the steps, and relaxed on r²SCAN+rVV10's forces at the k-point (¼, ¼, ¼). Values in r²SCAN, PBEsol and LDA are each relaxed again in that functional, on its own lattice, and HSE06's are single points on the r²SCAN+rVV10 structures. Energies, gaps and charges are taken on four k-points that include Γ, after a search for lower electronic states, which also tries spin in the main method, and in the others if the gap is narrow. A gap is between the last filled and the first empty level there, a defect's included. The smooth cutoff is centred at 570 eV, or 510 eV in HSE06. The cell's size and c/a are free, and it keeps its hexagonal or cubic shape. The cations are in one fixed quasi-random arrangement. The 4f shell of Yb is held in the core. Coordinations are Hoppe's effective ones, with their weighted bond lengths. The layered structure is the wurtzite's own cell, relaxed with each column's mean buckling held at zero, so it needn't be a minimum. Rock salt and zinc blende have a quasi-random arrangement of their own. Two cells' levels are lined up by the mean electrostatic potential at their N atoms. There is no vibrational, surface or interface energy.", "known_errors": ["The checks against measurements give mean differences, for r²SCAN+rVV10 unless another method is named. Our marks were set beforehand. A value's is in brackets, and changes between compositions or stresses have to be within 50% of their size, with 80% going the right way.", "The lattice constant a, against AlScN and GaScN films: 0.8% off on 13 values (mark 1%); the changes are 31% off; 9 of 9 go the right way. This met our marks.", "The ratio c/a, against AlScN, AlBN, GaScN and ZnMgO films: 0.9% off on 20 values (mark 1.5%); the changes are 33% off; 12 of 12 go the right way. This met our marks.", "The HSE06 gap, against AlScN, AlBN, AlYN and ZnMgO films: 12% off on 13 values (mark 10%); the changes are 39% off; 7 of 8 go the right way. This missed our marks.", "The dopant's share past which rock salt is lower than wurtzite, against where it first appears in films: 33% off on 4 values (mark 25%). This missed our marks. It's 49% against 35 to 40% in AlScN, 37% against 58% in ZnMgO, and 19% against 30% in AlCrN.", "Other dopants weren't checked, nor the effects of vacancies or strain.", "VASP's r²SCAN+rVV10 differs by 1% on 7 energies (of 339 meV per formula unit on average).", "In undoped crystals, on 33 energies (of 350 meV per formula unit on average), the differences from the RPA are 3% for r²SCAN+rVV10, 5% for r²SCAN, 9% for PBEsol, 6% for LDA and 4% for HSE06.", "A doped cell's stress-free phases are searched twice, the second time harder. So a lower form may remain.", "Another quasi-random arrangement of the dopants changed 36 energies between phases by 5% on average, and 27 meV per formula unit at most."], "energy_over_the_wurtzite_phase_meV_per_formula_unit": {"layered hexagonal (held flat)": {"r²SCAN+rVV10": 215.0, "r²SCAN": 225.0, "PBEsol": 179.3, "LDA": 175.9, "HSE06": 213.6, "methods_agree_on_the_sign": "yes"}, "rock salt": {"r²SCAN+rVV10": 317.1, "r²SCAN": 359.3, "PBEsol": 222.9, "LDA": 209.7, "HSE06": 311.0, "methods_agree_on_the_sign": "yes"}, "zinc blende": {"r²SCAN+rVV10": 55.0, "r²SCAN": 55.2, "PBEsol": 50.9, "LDA": 51.6, "HSE06": 59.4, "methods_agree_on_the_sign": "yes"}}, "lowest_of_these": {"r²SCAN+rVV10": "wurtzite", "r²SCAN": "wurtzite", "PBEsol": "wurtzite", "LDA": "wurtzite", "HSE06": "wurtzite"}, "changes": {"from": "AlN, stress-free", "the layered hexagonal (held flat) phase's energy over the wurtzite phase's, in meV per formula unit": {"r²SCAN+rVV10": -2.4, "r²SCAN": -2.4, "PBEsol": -5.4, "LDA": -5.3, "HSE06": -2.3, "methods_agree_on_the_sign": "yes"}, "the rock salt phase's energy over the wurtzite phase's, in meV per formula unit": {"r²SCAN+rVV10": 16.2, "r²SCAN": 17.1, "PBEsol": 14.2, "LDA": 15.7, "HSE06": 20.6, "methods_agree_on_the_sign": "yes"}, "the zinc blende phase's energy over the wurtzite phase's, in meV per formula unit": {"r²SCAN+rVV10": 7.1, "r²SCAN": 6.9, "PBEsol": 6.4, "LDA": 6.5, "HSE06": 7.1, "methods_agree_on_the_sign": "yes"}, "the wurtzite phase's gap, in eV": {"r²SCAN+rVV10": -0.17, "r²SCAN": -0.17, "PBEsol": -0.15, "LDA": -0.16, "HSE06": -0.18, "methods_agree_on_the_sign": "yes"}, "the wurtzite phase's last filled and first empty levels, in eV": {"HSE06": [-0.02, -0.2]}}, "phases": {"wurtzite": {"search": "PET-MAD relaxed 51 starts, of which 51 kept this phase, and r²SCAN+rVV10 refined 2.", "r²SCAN+rVV10": {"a_A": 3.13, "c_A": 4.998, "c_over_a": 1.597, "mean_u": 0.3825, "least_and_most_buckling_of_a_column_A": [0.43, 0.62], "volume_per_cation_site_A3": 21.2, "by_element": {"Al": {"coordination": 4.0, "bond_A": 1.894, "bader_charge_e": 2.5}, "Yb": {"coordination": 4.0, "bond_A": 2.143, "bader_charge_e": 1.91}, "N": {"coordination": 3.9, "bond_A": 1.897, "bader_charge_e": -2.47}}}, "r²SCAN": {"a_A": 3.134, "c_A": 5.005}, "PBEsol": {"a_A": 3.139, "c_A": 5.006}, "LDA": {"a_A": 3.114, "c_A": 4.966}, "gap_eV": {"r²SCAN+rVV10": 4.72, "r²SCAN": 4.73, "PBEsol": 3.96, "LDA": 4.26, "HSE06": 5.45}}, "layered hexagonal (held flat)": {"r²SCAN+rVV10": {"a_A": 3.316, "c_A": 4.179, "c_over_a": 1.26, "mean_u": 0.5, "least_and_most_buckling_of_a_column_A": [0.0, 0.0], "volume_per_cation_site_A3": 19.9, "by_element": {"Al": {"coordination": 4.6, "bond_A": 1.95, "bader_charge_e": 2.52}, "Yb": {"coordination": 4.9, "bond_A": 2.156, "bader_charge_e": 1.89}, "N": {"coordination": 4.6, "bond_A": 1.955, "bader_charge_e": -2.5}}}, "r²SCAN": {"a_A": 3.32, "c_A": 4.186}, "PBEsol": {"a_A": 3.328, "c_A": 4.183}, "LDA": {"a_A": 3.302, "c_A": 4.143}, "gap_eV": {"r²SCAN+rVV10": 3.75, "r²SCAN": 3.77, "PBEsol": 3.09, "LDA": 3.35, "HSE06": 4.47}, "last_filled_and_first_empty_levels'_shifts_from_the_wurtzite_phase_eV": {"HSE06": [1.25, 0.27]}}, "rock salt": {"search": "PET-MAD relaxed 51 starts, of which 51 kept this phase, and r²SCAN+rVV10 refined 2.", "r²SCAN+rVV10": {"a_A": 4.078, "volume_per_cation_site_A3": 16.95, "by_element": {"Al": {"coordination": 5.9, "bond_A": 2.029, "bader_charge_e": 2.54}, "Yb": {"coordination": 6.0, "bond_A": 2.183, "bader_charge_e": 1.91}, "N": {"coordination": 5.9, "bond_A": 2.034, "bader_charge_e": -2.51}}}, "r²SCAN": {"a_A": 4.083}, "PBEsol": {"a_A": 4.088}, "LDA": {"a_A": 4.053}, "gap_eV": {"r²SCAN+rVV10": 4.67, "r²SCAN": 4.7, "PBEsol": 3.98, "LDA": 3.96, "HSE06": 5.37}, "last_filled_and_first_empty_levels'_shifts_from_the_wurtzite_phase_eV": {"HSE06": [0.95, 0.87]}}, "zinc blende": {"search": "PET-MAD relaxed 51 starts, of which 51 kept this phase, and r²SCAN+rVV10 refined 2.", "r²SCAN+rVV10": {"a_A": 4.398, "volume_per_cation_site_A3": 21.26, "by_element": {"Al": {"coordination": 4.0, "bond_A": 1.895, "bader_charge_e": 2.49}, "Yb": {"coordination": 4.0, "bond_A": 2.138, "bader_charge_e": 1.89}, "N": {"coordination": 3.9, "bond_A": 1.899, "bader_charge_e": -2.46}}}, "r²SCAN": {"a_A": 4.403}, "PBEsol": {"a_A": 4.408}, "LDA": {"a_A": 4.373}, "gap_eV": {"r²SCAN+rVV10": 3.76, "r²SCAN": 3.8, "PBEsol": 3.09, "LDA": 3.13, "HSE06": 4.45}, "last_filled_and_first_empty_levels'_shifts_from_the_wurtzite_phase_eV": {"HSE06": [-0.08, -1.08]}}}, "r²SCAN+rVV10_structure_of_the_wurtzite_phase": {"cell_A": [[9.39, 0.0, 0.0], [0.0, 10.843, 0.0], [0.0, 0.0, 9.995]], "fractional_positions": {"Al": "0.9996 0.0016 0.0001; 0.1650 0.2519 0.9998; 0.0022 0.1673 0.2504; 0.1656 0.4189 0.2500; 0.9968 0.9988 0.5001; 0.1650 0.2570 0.5000; 0.0007 0.1667 0.7492; 0.1666 0.4176 0.7500; 0.9996 0.4998 0.9998; 0.1664 0.7477 0.0006; 0.0029 0.6673 0.2501; 0.1612 0.9137 0.2452; 0.9973 0.4996 0.5001; 0.1621 0.7459 0.4996; 0.0009 0.6657 0.7504; 0.1653 0.9155 0.7559; 0.3325 0.0010 0.0022; 0.5007 0.2501 0.0002; 0.3309 0.1733 0.2462; 0.4994 0.4117 0.2497; 0.5015 0.2556 0.4996; 0.3327 0.1685 0.7555; 0.4984 0.4159 0.7505; 0.3332 0.4998 0.0001; 0.4950 0.7511 0.9954; 0.3293 0.6677 0.2500; 0.5006 0.9179 0.2447; 0.3336 0.5009 0.4991; 0.5034 0.7465 0.5065; 0.3318 0.6660 0.7495; 0.5010 0.9177 0.7561; 0.6682 0.0011 0.0000; 0.8342 0.2487 0.0001; 0.6667 0.1658 0.2494; 0.8346 0.4103 0.2494; 0.6706 0.9980 0.4991; 0.8334 0.2481 0.4999; 0.6664 0.1666 0.7494; 0.8350 0.4145 0.7509; 0.6671 0.4942 0.9958; 0.8385 0.7531 0.9960; 0.8381 0.9212 0.2498; 0.6692 0.4972 0.5072; 0.8352 0.7508 0.5062; 0.6676 0.6660 0.7519; 0.8338 0.9183 0.7502", "Yb": "0.3333 0.0010 0.4926; 0.6668 0.6664 0.2458", "N": "0.0014 0.0044 0.1890; 0.1640 0.2540 0.1892; 0.0019 0.1664 0.4418; 0.1643 0.4217 0.4405; 0.0014 0.0000 0.6911; 0.1671 0.2510 0.6912; 0.0007 0.1670 0.9394; 0.1664 0.4177 0.9406; 0.9978 0.5004 0.1909; 0.1662 0.7473 0.1895; 0.9962 0.6638 0.4414; 0.1461 0.9052 0.4325; 0.9994 0.4995 0.6906; 0.1662 0.7502 0.6906; 0.0012 0.6652 0.9391; 0.1655 0.9153 0.9462; 0.3302 0.0034 0.1984; 0.5003 0.2473 0.1893; 0.3327 0.1904 0.4330; 0.5030 0.4208 0.4412; 0.3326 0.0004 0.7096; 0.4993 0.2496 0.6909; 0.3323 0.1684 0.9454; 0.4976 0.4156 0.9395; 0.3344 0.4999 0.1918; 0.4790 0.7587 0.1807; 0.3341 0.6679 0.4421; 0.5208 0.9038 0.4320; 0.3333 0.4999 0.6897; 0.4992 0.7510 0.6971; 0.3312 0.6650 0.9383; 0.5010 0.9188 0.9446; 0.6687 0.0002 0.1895; 0.8353 0.2456 0.1910; 0.6653 0.1658 0.4411; 0.8329 0.4140 0.4412; 0.6660 0.9999 0.6905; 0.8335 0.2486 0.6901; 0.6668 0.1672 0.9401; 0.8359 0.4143 0.9398; 0.6673 0.4782 0.1825; 0.8538 0.7617 0.1830; 0.6703 0.6630 0.4630; 0.8339 0.9161 0.4414; 0.6673 0.4975 0.6973; 0.8350 0.7511 0.6964; 0.6674 0.6662 0.9473; 0.8338 0.9194 0.9389"}}, "run_times": ["one phase's search with PET-MAD, and its r²SCAN+rVV10 relaxations in our DFT code (96 atoms): 138 s on 4 vCPUs (AMD EPYC).", "one phase's search with PET-MAD, and its r²SCAN+rVV10 relaxations in our DFT code, 5 runs (96 atoms): 125 to 183 s each on 8 vCPUs (AMD EPYC, Intel Xeon).", "one route's r²SCAN+rVV10 relaxations and elastic bands in our DFT code, with starts and steps from PET-MAD (96 atoms): 958 s on 8 vCPUs (AMD EPYC 9755).", "r²SCAN+rVV10 single points in our DFT code, with a search for lower electronic states and Bader charges (96 atoms): 437 s on 8 vCPUs (AMD EPYC).", "the phases, bands and saddle relaxed again in r²SCAN, in our DFT code, with steps from PET-MAD (96 atoms): 272 s on 8 vCPUs (AMD EPYC).", "r²SCAN single points in our DFT code, with a search for lower electronic states (96 atoms): 339 s on 8 vCPUs (Intel Xeon).", "the phases, bands and saddle relaxed again in PBEsol, in our DFT code, with steps from PET-MAD (96 atoms): 544 s on 8 vCPUs (Intel Xeon).", "PBEsol single points in our DFT code, with a search for lower electronic states (96 atoms): 118 s on 8 vCPUs (Intel Xeon).", "the phases, bands and saddle relaxed again in LDA, in our DFT code, with steps from PET-MAD (96 atoms): 301 s on 8 vCPUs (Intel Xeon).", "LDA single points in our DFT code, with a search for lower electronic states (96 atoms): 249 s on 8 vCPUs (Intel Xeon).", "HSE06 single points in our DFT code, with a search for lower electronic states (96 atoms): 559 s on 16 vCPUs (AMD EPYC)."]}